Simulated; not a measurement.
{"formula": "Sr2TeF2", "space_group": "I4/mmm", "property": "point defect", "of": {"defect": "Eu on Sr's site"}, "method": {"name": "r²SCAN supercell at one k-point, searched from several starting structures in PBEsol, corrected for its size, and set against HSE06's band edges", "program": "VASP 6.6.1, with our DFT code for the band edges and the permittivity, and pydefect 0.10.1 for the correction", "known_error": "Levels of a 4f shell weren't checked against measurement, but in r²SCAN Eu's lay 1.1 and 2.9 eV nearer the valence band, in two crystals, than an empirical model of spectra puts them; formation energies were 0.5 eV off for Schottky and Frenkel pairs, nearly all in halides, and a like calculation of neutral oxygen vacancies was 0.8 eV off."}, "notes": ["Charges from +1 to −1 were calculated, in a supercell of 60 atoms whose images lie 11.8 Å apart. There, at one mean-value k-point, away from Γ, VASP relaxed seven defect structures with PBEsol, and then, with r²SCAN, the best at each charge that the defect held. A relaxation stops, often at its first step in the second functional, once it is predicted to gain under 4 meV more in the first or 8 meV in the second, and that gain is counted. One that runs out of steps may have up to 50 meV left. The size correction (after Kumagai and Oba) uses a static permittivity of 10.7 to 11.8 by axis.", "Where Eu has a partly filled d or f shell, its levels are less sure, since r²SCAN misplaces such a shell. Spin–orbit coupling is left out, though it is strong in the f shell of Eu.", "The remaining notes are on the crystal's structure and ground state.", "The gap in r²SCAN is typically 20 to 30% too narrow, by our tests."], "structure": {"cell": {"a": 4.161, "c": 13.18}, "sites": [["Sr", "4e", 0, 0, 0.3534], ["Te", "2a", 0, 0, 0], ["F", "4d", 0, 0.5, 0.25]], "relaxed_in": "r²SCAN", "starting_structure": "a calculated one, made by putting other elements into a structure from the Materials Project or the Crystallography Open Database and relaxing it with the learned potential PET-OMat"}, "values": {"host_band_gap_eV": 3.12, "stable_charges": [1, 0], "transition_levels": [{"charges": "+1/0", "above_valence_band_eV": 0.51, "below_conduction_band_eV": 2.61}], "formation_energy_with_fermi_level_at_valence_band_top_eV": {"+1": -0.4, "0": 0.11, "-1": 3.4}, "formation_energy_with_fermi_level_in_mid_gap_eV": 0.11, "growth_for_these_energies": {"favours_the_defect": "most", "chemical_potentials_from_elements_at_0_K_eV": {"Eu": 0.0, "Sr": -0.15}, "in_equilibrium_with": ["the phases into which the crystal would decompose, in its place", "solid SrTe from the Materials Project", "solid EuTe from the Materials Project"]}, "unpaired_electrons": {"+1": 6, "0": 7}, "capture_of_a_carrier": {"charge_before": 1, "captures": "electron", "zero_phonon_line_eV": 2.61, "relaxation_energy_eV": 0.35, "mean_phonon_energy_meV": 30, "huang_rhys_factor": 11.6, "classical_barrier_to_nonradiative_capture_eV": 3.7, "emission_peak_if_radiative_eV": 2.26, "emission_width_at_300_K_eV": 0.33}}, "ground_state": {"method": "r²SCAN", "program": "our DFT code", "energy_above_hull_meV_per_atom": 16, "magnetic_order": "none"}, "notes_on_the_results": {"notes": ["Aligned by the mean electrostatic potential, HSE06's valence-band top lies 0.26 eV below r²SCAN's, and its conduction-band bottom 0.06 eV above r²SCAN's, whose gap is 2.81 eV with the supercell's settings. These values leave out spin–orbit coupling, which narrows the ground state's gap by 0.04 eV. Unless it is said below, a deep level stays put while those edges move, so its depth changes by that edge's shift.", "No negative state was found to be stable in the gap (though the crossing (0/−1) lies only 0.17 eV inside the conduction band).", "At a charge of +1, with six unpaired electrons and 94% of the atoms' spin on one Eu, it has 4 F at 2.43 Å and 4 Te at 3.43 Å, where Sr had 4 F at 2.49 Å and 4 Te at 3.52 Å. At a charge of 0, with seven unpaired electrons and 99% of the atoms' spin on one Eu, it has 4 F at 2.49 Å and 4 Te at 3.51 Å, where Sr had 4 F at 2.49 Å and 4 Te at 3.52 Å.", "These energies put the crystal 16 meV per atom above its competing phases of other formulas, which is within the functional's error, so it is taken as level with them, which narrows the chemical potentials' range or fixes them.", "At a charge of +1 the defect can capture an electron from the conduction-band bottom, which frees 2.61 eV. The atoms then move, by 2.3 amu^½ Å in mass-weighted distance, and give 0.35 eV to phonons, so the emission peaks at 2.26 eV. Of that relaxation, 0.24 eV is the correction for the cell's size, mostly for the ions' polarisation beyond it. The motion and its forces are only those within the cell. By the forces that set off that motion, the phonons' mean energy is 30 meV, and so the Huang–Rhys factor is 12. That makes the band 0.24 eV wide at half its height in the cold, and 0.33 eV at 300 K. The two states' parabolas cross 3.7 eV up, which is the classical barrier to capture without light. Any error in HSE06's gap passes into these energies. Stiff modes rule the phonons' mean energy, so the Huang–Rhys factor is a lower bound. This isn't the light of a transition within Eu's own d or f shells, which wasn't calculated. In our tests in GaN, this method's emission peaks were 0.15 to 0.9 eV too low.", "F₂ is taken as no richer than at 1000 K and 1 bar, and all else is at 0 K. With the Fermi level less than 0.40 eV above the valence-band top its energy is below zero, so it would form until it had pushed the Fermi level back.", "At a charge of −1, where it isn't stable, the last carriers may be the band's own, which only so small a cell holds near the defect. Each charge's spin was set by Hund's rule. Only the nearest neighbours are listed, so longer bonds may be left out. HSE06 often makes so wide a gap too narrow, by a few tenths of an eV or, in the widest, by over 2 eV, so levels may lie further from one edge or both than is given, and one just inside the true gap may be missed. The edges' error also passes into the formation energies of charged states, and of those with a shallow or localised carrier."]}, "run_times": {"this_property": ["Our DFT code, r²SCAN single point (5 atoms, 72 k-points): 5 s on 4 vCPUs (Intel Xeon).", "Our DFT code, HSE06 single point (5 atoms, 72 k-points): 7 s on 16 vCPUs (AMD EPYC).", "Our DFT code, r²SCAN single point with band energies (5 atoms, 147 k-points, bands at 4 k-points): 6 s on 4 vCPUs (Intel Xeon).", "Our DFT code, r²SCAN DFPT Γ-point phonons, permittivity and Born charges with their ground state (5 atoms, 72 k-points, 243-point k-mesh for the density and further k-points of its own for the field's response): 68 s on 4 vCPUs (Intel Xeon).", "pydefect, finite-size charge corrections, 8 runs: 2 to 4 s each on 4 vCPUs, summing to 19 s.", "Its runs, timed or not, include those on the perfect crystal, and any on an element, but not those behind its hull of competing phases."]}}